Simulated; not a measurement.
{"property": "formation energy and charge levels of a defect in a 2D semiconductor or insulator", "host": "monolayer PtSe₂ (1T)", "formula": "PtSe2", "defect": "an interstitial of O inside the layer", "symbol": "O_i", "series": ["Interstitials in monolayer PtSe₂, with what is put in changing", "Monolayers with O as an interstitial, with the host changing"], "method": "Plane-wave PAW DFT in our DFT code, on a free-standing monolayer that repeats only in its plane, with no symmetry and no vibrations. r²SCAN+rVV10 made 73 rough relaxations in a cell of 36 sites at one k-point, from different sites, remade bonds, random moves and net spins, and from the lowest neutral shapes among 120 relaxations in a learned potential. The search had no starts from the learned potential PET-MAD. In 3,051 other cases its starts gave a neutral form over 0.1 eV (4% of a typical gap) below the other first starts' in 1.0%, and such a form of another defect in 2.4%. That test covered only neutral states. r²SCAN+rVV10 relaxed the lowest few at each charge in the main cell of 75 sites at Γ, and HSE06, which has no dispersion here, relaxed the lowest few of those, and each charge's shape at the next. r²SCAN+rVV10 also tried HSE06's lowest. rev-vdW-DF2 relaxed only r²SCAN+rVV10's lowest, or failing that HSE06's. Each of these three functionals has its own lattice, which is held. Forces were brought under 0.025 eV/Å. The charges from −2 to +2 were tried. The screened hybrid is a single point on HSE06's structure. It is r²SCAN with a share of exact exchange that follows the sheet's calculated screening, from 6% at short range to 100% at long range. Spin–orbit coupling is only in the values that name it, which are single points with any moment along the normal. Each listed charge's lowest state in the main cell was tested by our DFT code's search for lower electronic states. A charged cell is corrected to a lone defect by our own form of the dielectric-slab correction (after Komsa and others, Phys. Rev. X 4, 031044), with r²SCAN+rVV10's static polarisabilities and the far atoms' potentials. The large cell has 192 sites.", "lab_check_and_known_error": "This kind missed its lab check for levels, sites and ionisation energies, and passed it for the type of doping. The levels were measured by tunnelling in Mo and W dichalcogenides on substrates, while these sheets are free, and are themselves uncertain by 0.1 to 0.35 eV. With spin–orbit shifts added, HSE06's one-electron levels missed 21 measured depths by 0.30 eV on average (14% of the gap, against a mark of 10%), mostly by being shallower, and ordered 87% of clearly different pairs rightly. Its charge transition levels missed 12 by 0.29 eV (15%), the screened hybrid's by 0.27 (14%), and both ordered only 55% rightly. HSE06 had the measured type of doping in 24 of 26 cases, and the site, shape or spin in 10 of 14, some of them measured on thicker crystals, and two hosts' ionisation energies missed by 3% on average. Before doubtful measurements were set aside those were 25 of 29, 10 of 15 and, for three hosts, 6%. No formation energy was checked against a measurement. In r²SCAN+rVV10, and mostly in Mo and W dichalcogenides, a cell about twice as large moved formation energies and levels by 0.02 eV on average (under 1% of the mean energy or gap), though a shallow carrier's can move by 0.2. In that functional VASP repeated 49 formation energies to 0.02 eV on average (0.7% of their mean size), and 99 levels to under 0.01 eV (0.3% of the gap). In 59 cases from across this kind, a search with three times the starts found an HSE06 state that was over 0.1 eV lower (4% of a typical gap) at 10 of 195 charges, by up to 0.85 eV, though at none in a Mo or W dichalcogenide.", "definitions": "A defect counts as named while its guests stay near their sites and no other atom leaves its own by most of a bond. Other defects of the same atoms, such as swaps, weren't searched in full. Charge transition levels are thermodynamic, between the lowest shapes and spins found at each charge, and include the weakly screened energy of charging a sheet in vacuum. Of the band gaps, only the screened hybrid's and G₀W₀'s have that energy too, so a level just beyond another method's edge (a negative depth) can be inside a free sheet's gap. The screened hybrid's depths can be a few tenths of an eV too large, as its gap is mostly wider than G₀W₀'s and lacks spin–orbit coupling. A substrate or a dielectric would narrow the gap, and make donors and acceptors shallower. A carrier spreads over the cell if its mean weight on the outer half of the atoms is over 60% of that on all. A charge that is only such a carrier isn't counted, and a method that doesn't hold a charge has no value for its levels. A defect that is positive at mid-gap acts as a donor, and one that is negative as an acceptor, while a neutral one may still be a deep trap. There two charges are given where a level lies within 0.1 eV, and a neutral defect's spread carrier counts as given up. The screening length is 2π times the in-plane polarisability. One-electron levels are Kohn–Sham eigenvalues above that method's valence band, aligned by the far atoms with no charge correction. They're among the ten bands on either side of the last filled one, less those that spread over the cell. Without spin or spin–orbit coupling each holds two electrons. HSE06's solid reservoirs have r²SCAN+rVV10's cells, which are scaled to its own minimum unless they hold layers, chains or molecules. In a limit that is rich in one of the host's elements, the monolayer sets the other's, and no further compound is considered. A method in which the monolayer is unstable against its elements has no such limits. Heights count from the bent sheet, and nearest atoms are in Å from the defect's middle, with z along the normal. Moments are Hirshfeld's. A small v is a vacancy.", "notes": ["HSE06 suits metals poorly, so its formation energies that rest on metallic Pt are less sure, though the levels don't rest on that. In HSE06, r²SCAN+rVV10 and rev-vdW-DF2 that metal has a cohesion of about 4.9, 6.1 and 5.9 eV an atom.", "In HSE06 and r²SCAN+rVV10 neutral O_i is metastable, since the same atoms are lower as another defect, which is described at the end. No barrier between them was calculated, and no other neutral value is of that form.", "At the charge +2 the atoms ended in HSE06 as another defect than when neutral, or didn't settle, so the levels and the stable charges leave it out.", "At the charge +1 the atoms ended in HSE06 as another defect than when neutral, or didn't settle, so the levels and the stable charges leave it out.", "At the charge -1 the atoms ended in HSE06 as another defect than when neutral, or didn't settle, so the levels and the stable charges leave it out.", "At the charge -2 the atoms ended in HSE06 as another defect than when neutral, or didn't settle, so the levels and the stable charges leave it out."], "host_values": {"lattice_constants_Å": {"HSE06": [3.692], "r²SCAN+rVV10": [3.684], "rev-vdW-DF2": [3.719]}, "bonds_in_HSE06_Å": {"Pt–Se": [2.5]}, "band_gap_eV": {"HSE06": 1.98, "screened hybrid": 2.47, "r²SCAN+rVV10": 1.57, "rev-vdW-DF2": 1.3, "r²SCAN+rVV10 with spin–orbit coupling": 1.4, "G₀W₀ from r²SCAN, on HSE06's structure": 2.35}, "valence_band_from_the_vacuum_eV": {"HSE06": -6.13, "screened hybrid": -6.44, "r²SCAN+rVV10": -5.95, "rev-vdW-DF2": -5.86, "r²SCAN+rVV10 with spin–orbit coupling": -5.75}, "static_screening_length_in_r²SCAN+rVV10_Å": 45.9, "formation_energy_eV_per_formula_unit": {"HSE06": -1.55, "r²SCAN+rVV10": -1.06, "rev-vdW-DF2": -0.88}}, "formation_energy_when_neutral_eV": {"caution": "Some of these results are doubtful; see the notes after them.", "from O₂ gas": {"HSE06": 0.42, "r²SCAN+rVV10": 0.02, "rev-vdW-DF2": -0.1, "r²SCAN+rVV10 in the large cell": 0.14}, "notes_on_the_results": {"caution": ["The defect overlaps its images, so this value depends on the cell's size. In r²SCAN+rVV10 it moves by +0.14 eV from Γ to the zone's boundary. At the charge 0 the same atoms were 0.7 eV lower as another defect, in HSE06, which isn't counted."]}}, "energy_released_as_the_free_neutral_atom_joins_the_sheet_eV": {"HSE06": 2.3, "r²SCAN+rVV10": 2.81, "rev-vdW-DF2": 3.18, "r²SCAN+rVV10 in the large cell": 2.7}, "charge_with_the_Fermi_level_at_mid_gap": {}, "charges_stable_within_the_gap": {"HSE06": [0], "screened hybrid": [0]}, "charge_transition_levels": [], "agreement_of_the_methods": "HSE06, r²SCAN+rVV10 and rev-vdW-DF2 disagree on the sign of the formation energy from the elements, and span 0.52 eV, or 124% of the largest.", "states": [{"charge": 0, "method": "HSE06", "net_spin_μB": 0, "structure": "One Se lies 0.73 Å outwards and 0.77 Å sideways from a site of Se, with 1 O at 1.78 Å and 1 Pt at 2.42 Å. From it, that site's other neighbours are 2 Pt at 3.34 Å. One O lies 0.18 Å inwards and 0.75 Å sideways from a site of Se, with 1 Se at 1.78 Å and 2 Pt at 2.15 Å.", "Bader_charges_e": ["Se +0.43", "O -0.99"], "one_electron_levels_in_the_gap_eV": {"HSE06": ["0.11: filled, 84% on Se, 13% on Pt"], "r²SCAN+rVV10 with spin–orbit coupling": ["1.31 (×2): empty"]}, "nearest_atoms": ["Se 0.00 0.76 -2.10", "O 0.00 -0.76 -1.17", "Pt 1.77 -1.17 -0.03", "Pt -1.77 -1.17 -0.03", "Pt 0.00 2.26 -0.21", "Se 0.00 -2.25 1.36", "Se 1.82 -3.30 -1.30", "Se -1.82 -3.30 -1.30", "Se -1.75 1.06 1.12", "Se 1.75 1.06 1.12", "Se 1.88 3.33 -1.39", "Se -1.89 3.32 -1.39", "Se -3.59 -0.05 -1.38", "Se 3.59 -0.05 -1.38", "Pt 0.00 -4.35 0.03"]}], "the_same_neutral_atoms_as_another_defect": {"lower_by_eV": {"HSE06": 0.7, "r²SCAN+rVV10": 0.59}, "method": "HSE06", "net_spin_μB": 0, "structure": "One O lies 0.46 Å beyond the sheet's outer plane of atoms, with 1 Se at 1.71 Å and 1 Pt at 2.03 Å. Of the host's atoms, these have drawn apart: Pt–Se from 2.50 to 3.25 Å. The sheet bends by 0.1 Å across the cell."}, "run_times": ["r²SCAN+rVV10 single point in our DFT code (36 atoms): 16 s on 4 vCPUs (AMD EPYC).", "r²SCAN+rVV10 rough relaxations of the search, up to eight in turn, in our DFT code, 14 runs (37 atoms): 76 to 982 s each on 4 vCPUs (AMD EPYC 9755).", "relaxations with a learned potential, and not DFT (37 atoms): 3 s on one shared H100.", "r²SCAN+rVV10 single point in our DFT code, 6 runs (75 to 76 atoms): 33 to 147 s each on 16 vCPUs (AMD EPYC, AMD EPYC 9755).", "r²SCAN+rVV10 relaxation in our DFT code, 10 runs (76 atoms): 108 to 513 s each on 16 vCPUs (AMD EPYC 9755, Intel Xeon 6975P-C).", "HSE06 single point in our DFT code (75 atoms): 195 s on 16 vCPUs (AMD EPYC).", "HSE06 relaxation in our DFT code, 10 runs (76 atoms): 13 to 32 s each on one H100.", "r²SCAN+rVV10 search for a lower electronic state in our DFT code, 6 runs (76 atoms): 247 to 844 s each on 16 vCPUs (AMD EPYC 9755, Intel Xeon 6975P-C).", "HSE06 search for a lower electronic state in our DFT code, 5 runs (76 atoms): 34 to 54 s each on one H100.", "screened hybrid single point in our DFT code (75 atoms): 23 s on one H200.", "screened hybrid single point with a search for a lower electronic state in our DFT code, 4 runs (76 atoms): 39 to 85 s each on one H100.", "rev-vdW-DF2 single point in our DFT code (75 atoms): 33 s on 16 vCPUs (AMD EPYC).", "rev-vdW-DF2 relaxation with a search for a lower electronic state in our DFT code, 4 runs (76 atoms): 119 to 327 s each on 16 vCPUs (AMD EPYC 9755).", "r²SCAN+rVV10 spin–orbit single point in our DFT code (75 atoms): 12 s on one H100.", "r²SCAN+rVV10 spin–orbit single point with a search for a lower electronic state in our DFT code, 4 runs (76 atoms): 19 to 34 s each on one H100.", "r²SCAN+rVV10 single point in our DFT code (192 atoms): 16 s on one H200.", "r²SCAN+rVV10 relaxation in our DFT code, 4 runs (193 atoms): 21 to 37 s each on one H100."]}